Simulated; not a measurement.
{"formula": "BAs", "space_group": "F-43m", "property": "a dopant's or impurity's charge states, levels and formation energy", "of": {"defect": "N on As's site"}, "series": ["Guests on As's site in BAs (F-43m)", "N on As's site in different crystals"], "results": {"r²SCAN": {"method": {"name": "r²SCAN supercell at one k-point, searched from several starting structures in PBEsol, corrected for its size, and set against HSE06's band edges, with the energies of the states that are stable or nearly so from a larger supercell of 128 atoms at four k-points", "program": "VASP 6.6.1 for the supercells and the alignment of the band edges, and our DFT code for the host's permittivities, gap in HSE06 and competing phases, with our own scripts for the search, the relaxations and the size correction", "known_error": "As it's run here, against 16 measured levels of s and p elements on a site (12 in Si or Ge), this method was 0.09 eV off on average, or 7% of the gap (34% at worst), where guessing mid-gap is 31% off. That passed our mark. It gave no value for 2 more. The tests of the method as it's run here weren't blind: the calculation, and our rules for which values count, were refined after results on those cases had been seen, though nothing was fitted to them. Formation energies were checked only for 8 interstitial 3d metals in Si, and were 0.43 eV (16%) from measured ones on average, and mostly too low.", "formation_energies": "They are VASP's, all raised by 0.13 eV, which is our DFT code's difference from it on single points at a charge of 0, each with its own elements. That is because VASP's PAW files here are lighter."}, "values": {"host_band_gap_in_HSE06_eV": 1.83, "stable_charges": [0, -1], "transition_levels": [{"charges": "0/-1", "above_valence_band_eV": 1.64, "below_conduction_band_eV": 0.19}], "formation_energy_with_fermi_level_at_valence_band_top_eV": {"0": 4.0, "-1": 5.64, "-2": 8.26}, "formation_energy_with_fermi_level_in_mid_gap_eV": 4.0, "growth_for_these_energies": {"favours_the_defect": "most", "chemical_potentials_from_elements_at_0_K_eV": {"N": -2.5, "As": 0.0}, "in_equilibrium_with": ["the phases into which the crystal would decompose, in its place", "elemental As", "solid B₆As from the Materials Project", "solid BN from the Materials Project"]}, "unpaired_electrons": {"0": 0, "-1": 1}}, "bader_charges": {"method": "Bader's partition of r²SCAN's density in our DFT code, on VASP's structures and spins, in units of e. They are usually much smaller than formal charges.", "by_the_cell's_charge": {"0": {"guest": -2.0, "atom_that_it_replaces": -0.21, "nearest_neighbours": [{"element": "B", "count": 4, "mean_charge": 0.67, "in_the_perfect_crystal": 0.21}]}, "−1": {"guest": -2.19, "atom_that_it_replaces": -0.21, "nearest_neighbours": [{"element": "B", "count": 3, "mean_charge": 0.91, "in_the_perfect_crystal": 0.21}]}}}, "second_code": {"method": "Our DFT code repeated the stable states in r²SCAN as single points on VASP's structures and spins, with its own PAW files and its own energies of the elements. It then searched each for a lower electronic state, with the spin free and the atoms held. The structures, the band edges, any change in a larger supercell and any hydrogen-like estimate are taken from the first calculation, so those aren't checked.", "levels_above_valence_band": {"(0/−1)": {"VASP_eV": 1.64, "dft_eV": 1.64, "difference_as_percent_of_the_gap": 0.0}}, "formation_energy_from_the_elements_in_mid_gap": {"VASP_eV": 1.37, "dft_eV": 1.5, "difference_as_percent": 9.5}, "search_by_charge": {"0": "It found no state more than 0.05 eV lower.", "−1": "It found no state more than 0.05 eV lower."}}, "g0w0": {"method": "Our DFT code ran G₀W₀ from r²SCAN, without spin–orbit coupling, on the host's own cell, with a k-mesh of 5×5×5, and on the defect's closed shells, with the supercell's 54 sites and one k-point. A closed shell's quasiparticle gives the level with the atoms held, and our own code corrects that for the cell's size, taking its charge as a point. VASP's energy of the relaxation that follows is added where an electron leaves, and subtracted where one arrives. A level that takes several electrons at once is the mean of its steps. These levels weren't converged in the cell's size or checked against measurements, and a d or f level can depend strongly on the functional from which G₀W₀ starts.", "host's_gap_eV": 2.01, "levels": {"(0/−1)": {"r²SCAN's_level_as_percent_of_HSE06's_gap": 90, "G₀W₀'s_level_above_its_valence_band_eV": 1.89, "as_percent_of_its_gap": 94, "steps": [{"from_charge": 0, "to_charge": -1, "G₀W₀'s_level_with_the_atoms_held_eV": 2.5, "r²SCAN's_relaxation_energy_eV": 0.69, "change_in_a_larger_supercell_eV": 0.07}]}}}}, "HSE06": {"method": {"name": "HSE06 supercell at one k-point, with the atoms relaxed from where r²SCAN left them after a search in PBEsol, and corrected for its size, with r²SCAN's changes of energy in a larger supercell of 128 atoms at four k-points", "program": "Our DFT code, after the semilocal runs in VASP 6.6.1, with our own scripts for the search, the relaxations and the size correction", "known_error": "As it's run here, against 18 measured levels of s and p elements on a site (13 in Si or Ge), this method was 0.08 eV off on average, or 9% of the gap (36% at worst), and mostly too high, where guessing mid-gap is 32% off. That passed our mark. The tests of the method as it's run here weren't blind: the calculation, and our rules for which values count, were refined after results on those cases had been seen, though nothing was fitted to them."}, "values": {"host_band_gap_eV": 1.83, "stable_charges": [0, -1], "transition_levels": [{"charges": "0/-1", "above_valence_band_eV": 1.77, "below_conduction_band_eV": 0.06}]}}, "DD-RSH-CAM": {"method": {"name": "DD-RSH-CAM supercell at one k-point, with the atoms relaxed from where r²SCAN left them after a search in PBEsol, and corrected for its size, with r²SCAN's changes of energy in a larger supercell of 128 atoms at four k-points", "program": "Our DFT code, after the semilocal runs in VASP 6.6.1, with our own scripts for the search, the relaxations and the size correction", "known_error": "As it's run here, against 16 measured levels of s and p elements on a site (13 in Si or Ge), this method was 0.10 eV off on average, or 10% of the gap (42% at worst), and mostly too high, where guessing mid-gap is 31% off. That passed our mark. It gave no value for 2 more. The tests of the method as it's run here weren't blind: the calculation, and our rules for which values count, were refined after results on those cases had been seen, though nothing was fitted to them."}, "values": {"host_band_gap_eV": 1.79, "stable_charges": [0, -1], "transition_levels": [{"charges": "0/-1", "above_valence_band_eV": 1.73, "below_conduction_band_eV": 0.06}]}}}, "formation_energy_from_the_elements_in_mid_gap": {"about": "The guest comes from its element at 0 K, and any atom that it replaces returns to its own, so no compound limits their chemical potentials. The Fermi level is in the middle of HSE06's gap, and each method has its own lowest charge there. The elements have r²SCAN's structures and magnetic orders in each method, but for weak moments and moves worth under 0.05 eV, and any change that r²SCAN found in a larger supercell is added in each. Unless it's noted otherwise, the r²SCAN and rev-vdW-DF2 values are VASP's, shifted by our DFT code's difference from it on single points in r²SCAN. The HSE06 value comes from the same code and supercells as its levels, with no dispersion forces. The rev-vdW-DF2 value comes from single points in VASP on r²SCAN's structures and spins, at each charge within 0.5 eV of the lowest in r²SCAN. HSE06's and rev-vdW-DF2's formation energies haven't been checked against measurements.", "r²SCAN": {"program": "VASP, shifted towards our DFT code", "charge": 0, "energy_eV": 1.5}, "HSE06": {"program": "our DFT code", "charge": 0, "energy_eV": 1.79, "by_charge_with_fermi_level_at_valence_band_top_eV": {"0": 1.79, "−1": 3.55}}, "rev-vdW-DF2": {"program": "VASP, shifted towards our DFT code", "charge": 0, "energy_eV": 0.93}, "agreement": {"on_the_sign": "they agree", "spread_eV": 0.86, "spread_as_percent_of_the_mean_size": 61}}, "explaining_quantities": {"about": "These are for the first supercell, and the charges that came out stable, except those whose energy is only an estimate. Each functional relaxes from the last one's structure, and stops once it's predicted to gain under 8 meV more (16 in r²SCAN, after its first step), so distances may be a few hundredths of an Å off its own minimum, or still the last one's. One k-point can split bonds that should be equal, by as much as 6% for a soft centre in a narrow gap, and so a splitting of that size doesn't show a real distortion. A guest's move off its site may be false too. Orbitals are Kohn–Sham ones at the supercell's one k-point, which misses the band edges, and count from that functional's own valence-band top with no correction for the cell's charge, so they aren't transition levels. The nearest atoms needn't all be bonded.", "host_band_edges_on_r²SCAN's_structure_with_the_mean_potentials_aligned": {"r²SCAN": {"valence_band_top_eV": 0.0, "conduction_band_bottom_eV": 1.37}, "HSE06": {"valence_band_top_eV": -0.3, "conduction_band_bottom_eV": 1.52}}, "host_static_permittivity_in_r²SCAN_principal_values": [9.4, 9.4, 9.4], "r²SCAN": {"moments_and_shares": "within VASP's atomic spheres", "nearest_atoms_of_the_replaced_atom_Å": {"B": [2.07, 2.07, 2.08, 2.08]}, "by_charge": {"0": {"no_atom_moved_in_this_functional": true, "nearest_atoms_Å": {"B": [1.71, 1.71, 1.74, 1.75]}, "guest_off_its_site_Å": 0.02, "largest_move_of_a_host_atom_Å": 0.35, "the_cell's_moment_μB": 0, "highest_filled_orbital": {"eV": -0.3, "percent_on_the_guest": 1}, "lowest_empty_orbital": {"eV": 1.77, "percent_on_the_guest": 11}}, "-1": {"no_atom_moved_in_this_functional": true, "nearest_atoms_Å": {"B": [1.54, 1.54, 1.58, 2.81]}, "guest_off_its_site_Å": 0.49, "largest_move_of_a_host_atom_Å": 0.42, "the_cell's_moment_μB": 1, "moment_on_the_guest_μB": 0.07, "highest_filled_orbital": {"eV": 0.66, "percent_on_the_guest": 17}, "lowest_empty_orbital": {"eV": 1.89, "percent_on_the_guest": 5}}}}, "HSE06": {"moments_and_shares": "Hirshfeld's and Voronoi's, in our DFT code", "nearest_atoms_of_the_replaced_atom_Å": {"B": [2.07, 2.07, 2.08, 2.08]}, "by_charge": {"0": {"nearest_atoms_Å": {"B": [1.72, 1.72, 1.75, 1.75]}, "guest_off_its_site_Å": 0.02, "largest_move_of_a_host_atom_Å": 0.34, "the_cell's_moment_μB": 0, "highest_filled_orbital": {"eV": -0.37, "percent_on_the_guest": 1}, "lowest_empty_orbital": {"eV": 2.35, "percent_on_the_guest": 5}}, "-1": {"nearest_atoms_Å": {"B": [1.54, 1.54, 1.58, 2.85]}, "guest_off_its_site_Å": 0.5, "largest_move_of_a_host_atom_Å": 0.42, "the_cell's_moment_μB": 1, "moment_on_the_guest_μB": 0.09, "highest_filled_orbital": {"eV": 0.72, "percent_on_the_guest": 12}, "lowest_empty_orbital": {"eV": 2.41, "percent_on_the_guest": 3}}}}, "DD-RSH-CAM": {"moments_and_shares": "Hirshfeld's and Voronoi's, in our DFT code", "nearest_atoms_of_the_replaced_atom_Å": {"B": [2.07, 2.07, 2.08, 2.08]}, "by_charge": {"0": {"no_atom_moved_in_this_functional": true, "nearest_atoms_Å": {"B": [1.71, 1.71, 1.74, 1.75]}, "guest_off_its_site_Å": 0.02, "largest_move_of_a_host_atom_Å": 0.35, "the_cell's_moment_μB": 0, "highest_filled_orbital": {"eV": -0.34, "percent_on_the_guest": 1}, "lowest_empty_orbital": {"eV": 2.27, "percent_on_the_guest": 5}}, "-1": {"nearest_atoms_Å": {"B": [1.54, 1.54, 1.57, 2.83]}, "guest_off_its_site_Å": 0.5, "largest_move_of_a_host_atom_Å": 0.42, "the_cell's_moment_μB": 1, "moment_on_the_guest_μB": 0.1, "highest_filled_orbital": {"eV": 0.72, "percent_on_the_guest": 11}, "lowest_empty_orbital": {"eV": 2.36, "percent_on_the_guest": 4}}}}}, "structure": {"host": {"relaxed_in": "r²SCAN", "relaxed_by": "our DFT code", "cell": {"a": 4.784}, "sites": [["B", "4a", 0, 0, 0], ["As", "4c", 0.25, 0.25, 0.25]], "starting_structure": "a measured one from the Crystallography Open Database"}, "defect_in_r²SCAN": {"supercell_vectors_Å": [[-7.177, 0.0, 7.177], [0.0, 7.177, 7.177], [-7.177, 7.177, 0.0]], "the_16_nearest_atoms_from_the_guest_by_charge_Å": {"0": [["B", -1.0, -0.99, -0.97], ["B", 1.0, 1.0, -0.97], ["B", 1.0, -0.99, 1.02], ["B", -1.0, 1.0, 1.03], ["As", 2.35, -0.01, -2.33], ["As", 0.01, -2.35, -2.33], ["As", -2.36, 0.02, -2.33], ["As", -0.01, 2.36, -2.33], ["As", -2.35, -2.34, 0.04], ["As", 2.35, 2.35, 0.04], ["As", 2.35, -2.35, 0.0], ["As", -2.35, 2.35, 0.0], ["As", 2.34, 0.02, 2.37], ["As", -0.02, -2.34, 2.37], ["As", -2.35, -0.02, 2.37], ["As", 0.02, 2.35, 2.37]], "-1": [["B", -1.13, -0.76, -0.73], ["B", 0.77, 1.12, -0.73], ["B", 0.75, -0.75, 1.16], ["B", -1.61, 1.61, 1.65], ["As", -0.25, -2.1, -2.08], ["As", 2.11, 0.25, -2.08], ["As", 2.11, -2.1, 0.27], ["As", -2.6, 0.28, -2.04], ["As", -2.59, -2.05, 0.3], ["As", -0.27, 2.6, -2.04], ["As", 2.05, 2.59, 0.3], ["As", -0.29, -2.04, 2.61], ["As", 2.05, 0.29, 2.61], ["B", 0.94, -0.94, -3.3], ["B", 0.94, -3.33, -0.91], ["B", 3.33, -0.94, -0.91]]}}}, "notes": {"on all the methods": ["Charges from +2 to −2 were calculated, in a supercell of 54 atoms whose images lie 10.1 Å apart. There, at one mean-value k-point, away from Γ, VASP relaxed 35 defect structures with PBEsol, and then, with r²SCAN, the best at each charge that the defect held. A relaxation stops, often at its first step in the second functional, once it is predicted to gain under 4 meV more in the first or 8 meV in the second (16 after its first step), and that gain is counted. One that runs out of steps may have up to 50 meV left. The size correction (after Kumagai and Oba) uses a static permittivity of 9.4. Of the structures in PBEsol, 16 began from random distortions, at charges of 0 and −1. Where PBEsol left other forms near the best there, the lowest few were relaxed in r²SCAN too. Last, three in PBEsol began from the best structure of a nearby charge. That stage found no clearly lower state that is counted.", "An electron that might trap itself beside it wasn't sought.", "Only the nearest neighbours are listed, so longer bonds may be left out.", "Every value leaves out spin–orbit coupling, which in r²SCAN narrows the host's gap by 0.07 eV (5%).", "The host was relaxed with its symmetry kept. On a coarser k-mesh that both codes took, VASP's gap with the supercell's PAW files differs from our DFT code's in HSE06 by +0.004 eV (+0.2%), and in DD-RSH-CAM by +0.047 eV (+2.6%). The conduction-band bottom is set by our DFT code's gap, so depths below it from VASP's cells would change by as much against VASP's own.", "DD-RSH-CAM's share of exact exchange comes from the electronic permittivity in r²SCAN, and wasn't made self-consistent. Fitted to the screening in the random-phase approximation on r²SCAN's bands, its inverse range is 1.37 Å⁻¹.", "The search can still miss a lower structure. In 91 settled defects of a random sample, twelve further random starting structures at each charge that they held lowered the least energy at some Fermi level by over 0.1 eV in 11, in r²SCAN's first supercell. The median of those falls was 0.4 eV (17% of the gap), and the largest 1.9 eV. Counting unstable charges too, 27 of 424 states fell by over 0.1 eV. This record's values include no such further random structures.", "To scale any error here, 0.1 eV is 5.5% of this crystal's gap in HSE06. The tests and other runs of ours that the methods' notes cite mostly used earlier builds of the programs."], "on r²SCAN": ["Aligned by the mean electrostatic potential, HSE06's valence-band top lies 0.30 eV below r²SCAN's, and its conduction-band bottom 0.15 eV above r²SCAN's, whose gap is 1.37 eV with the supercell's settings. Unless it is said below, a deep level stays put while those edges move, so its depth changes by that edge's shift.", "With r²SCAN, VASP also relaxed the states that are stable or nearly so in a larger supercell, of 128 atoms whose images lie 13.5 Å apart, and corrected them likewise. That changed their energies by −0.27 eV at 0 and −0.19 eV at −1. In that cell they and the perfect crystal were last relaxed with four k-points in place of one, which by itself changed their energies by up to 0.01 eV. The results include those changes, while the structures and the relaxation that follows a capture are the first cell's. Any other charge takes the change of the nearest one that was repeated. Counting from the valence-band top, the first cell alone gave (0/−1) at 1.56 eV. A still larger cell might move the formation energy by up to as much again, either way.", "At a charge of 0, it has 4 B at 1.71 to 1.75 Å, where As had 4 B at 2.07 Å. At a charge of −1, with one unpaired electron and 57% of the atoms' spin on one B, it has 3 B at 1.54 to 1.58 Å, where As had 4 B at 2.07 Å (of which 1 B is now 2.81 Å away), and lies 0.5 Å off the site.", "These energies put the crystal 23 meV per atom above its competing phases of other formulas, which is within the functional's error, so it is taken as level with them, which narrows the chemical potentials' range or fixes them.", "The atoms then move, by 3.3 amu^½ Å in mass-weighted distance, and give 0.51 eV to phonons. By the forces that set off that motion, the phonons' mean energy is 43 meV. Any error in HSE06's gap passes into these energies. In our tests of an earlier version of this method in GaN, emission peaks were 0.15 to 0.9 eV too low, or 4 to 26% of its gap. In r²SCAN a larger supercell with four k-points makes the relaxation energy 35% higher. Neither cell's value is known to be right. This capture's own is the first cell's, so it and the distance, Huang–Rhys factor, barrier and emission that go with it can't be trusted. The zero-phonon line doesn't depend on it.", "N₂ is taken as no richer than at 1000 K and 1 bar, and all else is at 0 K.", "The chemical potentials rest on energies at 0 K in r²SCAN, by our DFT code, of the elements, the host and any competing phases, each relaxed within its symmetry and searched for lower magnetic states in small cells. Those phases were picked from lists of known and predicted crystals by earlier calculations and learned potentials' estimates, so one may have been missed. Unmeasured cells that seem to be only the host with a little of the guest weren't counted."], "on HSE06": ["Our DFT code then relaxed the perfect cell and three of the defect's structures in HSE06, on the same lattice. The perfect cell's atoms hardly moved. The valence-band top is the perfect cell's highest level, moved by HSE06's step from its k-point to the true top, and the gap of 1.8 eV is HSE06's by our DFT code.", "At each structure's end our DFT code searched for a lower electronic state, with the net spin free. The atoms were held in that search, so it can miss a state that is lower only once they have moved. For the states that count it found none more than 0.03 eV lower.", "With r²SCAN, VASP also relaxed the states that are stable or nearly so in a larger supercell, of 128 atoms whose images lie 13.5 Å apart, and corrected them likewise. That changed their energies by −0.27 eV at 0 and −0.19 eV at −1. In that cell they and the perfect crystal were last relaxed with four k-points in place of one, which by itself changed their energies by up to 0.01 eV. HSE06 wasn't run in that cell, and its energies at those charges are given the same changes. Any other charge takes the change of the nearest one that was repeated.", "As the Fermi level rises through the gap, the defect's charge goes from 0 to −1. (0/−1) lies 1.77 eV above the valence-band top and 0.06 eV below the conduction-band bottom. No positive state was found to be stable in the gap.", "At a charge of 0, it has 4 B at 1.72 to 1.75 Å, where As had 4 B at 2.07 Å. At a charge of −1, with one unpaired electron and 48% of the atoms' spin on one B, it has 3 B at 1.54 to 1.58 Å, where As had 4 B at 2.07 Å (of which 1 B is now 2.85 Å away), and lies 0.5 Å off the site.", "The defect's own relaxation in HSE06 gained 0.00 eV at 0, 0.01 eV at −1 and 0.00 eV at −2.", "The level (0/−1) lies so near the conduction-band bottom that the charge −1 may not be stable."], "on DD-RSH-CAM": ["Our DFT code then relaxed the perfect cell and three of the defect's structures in DD-RSH-CAM, on the same lattice. The perfect cell's atoms hardly moved. The valence-band top is the perfect cell's highest level, moved by DD-RSH-CAM's step from its k-point to the true top, and the gap of 1.8 eV is DD-RSH-CAM's by our DFT code. DD-RSH-CAM's share of exact exchange falls from 100% at short range to 11% at long range, which is the inverse of the crystal's electronic permittivity, and is half way between at 0.3 Å.", "At each structure's end our DFT code searched for a lower electronic state, with the net spin free. The atoms were held in that search, so it can miss a state that is lower only once they have moved. For the states that count it found none more than 0.03 eV lower.", "With r²SCAN, VASP also relaxed the states that are stable or nearly so in a larger supercell, of 128 atoms whose images lie 13.5 Å apart, and corrected them likewise. That changed their energies by −0.27 eV at 0 and −0.19 eV at −1. In that cell they and the perfect crystal were last relaxed with four k-points in place of one, which by itself changed their energies by up to 0.01 eV. DD-RSH-CAM wasn't run in that cell, and its energies at those charges are given the same changes. Any other charge takes the change of the nearest one that was repeated.", "As the Fermi level rises through the gap, the defect's charge goes from 0 to −1. (0/−1) lies 1.73 eV above the valence-band top and 0.06 eV below the conduction-band bottom. No positive state was found to be stable in the gap.", "That puts (0/−1) 0.19 eV below HSE06's conduction-band bottom.", "At a charge of 0, it has 4 B at 1.71 to 1.75 Å, where As had 4 B at 2.07 Å. At a charge of −1, with one unpaired electron and 46% of the atoms' spin on one B, it has 3 B at 1.54 to 1.57 Å, where As had 4 B at 2.07 Å (of which 1 B is now 2.83 Å away), and lies 0.5 Å off the site.", "The defect's own relaxation in DD-RSH-CAM gained 0.00 eV at 0, 0.00 eV at −1 and 0.01 eV at −2.", "The level (0/−1) lies so near the conduction-band bottom that the charge −1 may not be stable."]}, "run_times": ["HSE06 single point, with a search for lower states, in our DFT code (54 atoms): 355 s on 8 vCPUs (Intel Xeon).", "HSE06 relaxation, with a search for lower states, in our DFT code, 4 runs (54 atoms): 221 to 429 s each on 8 vCPUs (Intel Xeon).", "HSE06 band edges of the host in our DFT code (2 atoms): 8 s on 16 vCPUs (Intel Xeon).", "DD-RSH-CAM single point, with a search for lower states, in our DFT code (54 atoms): 323 s on 8 vCPUs (AMD EPYC).", "DD-RSH-CAM relaxation, with a search for lower states, in our DFT code, 4 runs (54 atoms): 447 to 904 s each on 8 vCPUs (Intel Xeon).", "DD-RSH-CAM band edges of the host in our DFT code (2 atoms): 10 s on 16 vCPUs (Intel Xeon).", "HSE06 single point of a reference in our DFT code, 2 runs (2 atoms): 8 to 65 s each on 8 vCPUs (AMD EPYC).", "r²SCAN single point, with a search for lower states, in our DFT code, 3 runs (54 atoms): 27 to 104 s each on 8 vCPUs (AMD EPYC, Intel Xeon).", "r²SCAN single point of a reference in our DFT code, 2 runs (2 atoms): 3 to 7 s each on 8 vCPUs (AMD EPYC).", "G₀W₀ of the host in our DFT code (2 atoms): 19 s on 16 vCPUs (Intel Xeon).", "G₀W₀ of a doped supercell in our DFT code (54 atoms): 73 s on 16 vCPUs (Intel Xeon)."]}